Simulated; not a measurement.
{"reaction": "[NbO(OH)₄(H₂O)]⁻ + H₄SiO₄ ⇌ [NbO(H₃SiO₄)(OH)₃(H₂O)]⁻ + H₂O", "what": "Exchange of hydroxide, oxide or water for H₄SiO₄, to give Nb(V) with 1 × silicate, at a net charge of −1", "ligand": {"name": "silicate", "as_a_neutral_molecule": "H₄SiO₄", "SMILES_without_its_movable_protons,_and_with_its_donors_numbered": "[O-:1][Si]([O-:2])([O-:3])[O-:4]"}, "about": "An equilibrium in water at 25 °C and infinite dilution, of the sort that decides what wet etches, cleans and polishes dissolve and keep in solution. A complex here has one central atom, and is given in its lowest form found, with whatever number of bound waters that has. Ions and ligands are crossed to fill series, so many of these species would really precipitate, polymerise or react further, or form too slowly to be seen, and none of that is considered.", "series": ["Exchange of hydroxide, oxide or water for H₄SiO₄, to give M(V) with 1 × silicate, at a net charge of −1", "Exchange of hydroxide, oxide or water for L, with a charge of 0, to give Nb(V) with 1 × L, at a net charge of −1", "Exchange of hydroxide, oxide or water for H₄SiO₄, to give Nb(V) with n × silicate, at a net charge of −1", "Exchange of hydroxide, oxide or water for H₄SiO₄, to give Nb(V) with 1 × silicate, at a net charge of q"], "method": {"solvent": "There are two models of the water, both inside a continuum. The fuller one gives each solute 12 explicit outer waters, beyond any that are bound to its centre. The other has no outer waters. The continuum has no hydrogen bonds, and hydrates small or highly charged ions too weakly, so without outer waters a reaction that neutralises charge is often too favourable by many powers of ten.", "structures": "The learned potential OrbMol-v2, with a cheap continuum and corrections from DFT, searched the number of bound waters, the donors, the protons' places, the shape and the conformation. The lowest forms were then relaxed in B3LYP-D4 by PySCF, in C-PCM water with SMD's radii, with def2-SVP on H to F, def2-TZVP on heavier atoms (less the main groups' f functions), and diffuse functions on N, chalcogens and halogens. They were ranked by their free energy in ωB97M-V, the main method, less 8 kJ/mol for each bound water, which is our estimate of its gain from outer waters. The lowest was given outer waters, as were any close second and any likely form with one or two more bound waters, which may last only among outer ones. The lowest of those was then taken, by that method and the potential's vibrations, or by DFT's own where those were in doubt. It's used in every method. The model with no outer waters uses the form from which that cluster was begun, which needn't be its own lowest. Except under its clusters, a species is described below as it is with no outer waters.", "outer_waters": "The learned potential searched about 250 arrangements of the outer waters on that form, and B3LYP-D4 relaxed the whole of the likeliest cluster in which the solute keeps its protons and ligands. Its vibrations are from one-sided differences of DFT's forces, less the potential's estimate of their anharmonic error. A solute X has the chemical potential of X(H₂O)₁₂, less that of (H₂O)₁₂ at a twelfth of the liquid's concentration. One minimum so stands for the liquid's many arrangements. Bound waters may come off as it relaxes, which leaves more than 12 outer ones, and those further ones are subtracted at water's own chemical potential. The solute's conformation isn't searched again among the waters, so it may keep an inner hydrogen bond that they would really open. A free ligand, or an ion with only water's ligands, usually has the mean of two or three independent searches. Any CCSD(T) value with outer waters is ωB97M-V's, plus what CCSD(T) changes in the reaction without them, in which each proton is for this counted as H₃O⁺ less H₂O. There is none if a species has another form among the waters.", "free_energies": "All methods share the terms for nuclear motion: a rigid rotor with B3LYP-D4's unscaled harmonic vibrations, from differences of its forces, with Grimme's free-rotor entropy for modes under about 100 cm⁻¹. Small imaginary wavenumbers, which waters' nearly free turns often give, count as real. The terms include the spin's multiplicity and the symmetry number, which for a complex and its clusters is that of its donors on the nearest ideal polyhedron, halved if it's chiral and its ligand isn't. A linear complex has the whole molecule's, if that is larger. Other forms, conformers and orbital degeneracy aren't counted. Solutes are at 1 mol/L, and water is the pure liquid.", "stand_ins": "So it searched again, with a closed-shell element standing in for the centre, for the forms and outer waters of [NbO(OH)₄(H₂O)]⁻, and for the forms and outer waters of [NbO(H₃SiO₄)(OH)₃(H₂O)]⁻. DFT relaxed both results with the real element, and the second was taken if it was clearly lower or a new form.", "energies": "Final energies are single points by PySCF, in the def2-TZVPD basis with density fitting, in SMD's continuum of water at 25 °C, with SMD18's radii for Br and I and at least 2 Å for each metal. Elements past Kr have def2's scalar-relativistic core potentials, and there is no other relativity, no spin–orbit coupling and no counterpoise correction. The second continuum is C-PCM, with 1.2 times the van der Waals radii (1.32 Å for H, and at least 2.4 Å for metals) and no surface tensions. The values in a vacuum are on the same structures. There most ions with two or more negative charges don't bind their last electrons, which only the basis holds in. CCSD(T) is a composite estimate of its basis limit in a vacuum, with ωB97M-V's solvation energy added: Hartree–Fock in quadruple zeta, MP2's correlation extrapolated from triple and quadruple zeta (both by PySCF), and Psi4's DLPNO-CCSD(T) less its local MP2 in triple zeta, with its normal cut-offs, but for a tight one on pairs and looser ones on triples. The bases are jun-cc-pV(n+d)Z for H, B to F and Al to Cl, cc-pwCVnZ for the d block, and aug-cc-pwCVnZ less its highest diffuse shell for the heavier p block, with core potentials from Cu on. The d block's outer cores and the heavier p block's d shells are correlated, and other cores are frozen. On 14 small reactions of ours, the local approximation was 0.014 eV (0.6% of their mean size) from canonical CCSD(T) on average, and at most 0.04 eV (3%), and bound every complex a little too weakly. The local approximation can err more for a metal's oxo ions than for other species. On seven such reactions it was within 0.04 eV of canonical CCSD(T) for four, and off by 1.0, 2.2 and 2.3 powers of ten for the rest, the last being for HMnO₄'s pKa with no outer waters, which it puts at −2.0 against the canonical −4.3 (about 50% off).", "water": "With outer waters, a water molecule's chemical potential is the step from (H₂O)₁₂ to (H₂O)₁₃, by the means of about 16 searches of each. Without them, it's that of one molecule in the continuum, at 55.34 mol/L.", "properties": "Charges, spins and Wiberg's bond orders are of ωB97M-V's orbitals in SMD, in intrinsic atomic orbitals that are built on the free atoms' Hartree–Fock orbitals. The frontier levels are that calculation's too, where the lowest empty one is often a diffuse state, and the dipole is about the centre of mass.", "tests": "Of 464 species that were searched again with twice the starts, 13 came out over 14 kJ/mol lower with outer waters, which is 2.5 powers of ten in a constant, and 13 as much higher. The largest fall was 25 kJ/mol. Of 925 searches of outer waters on ions that had several, 1 ended over 25 kJ/mol above their middle one, or the lower of two. Such a stray is left out, but wouldn't be noticed in a complex with a ligand, which nearly always has only one. In 189 reactions with no outer waters, ωB97M-V/def2-QZVPPD was 2.9 kJ/mol from the main method on average (4.2% of their free energies' mean size). In 189 reactions with no outer waters, ωB97M-V by Psi4 was 0.9 kJ/mol from the main method on average (1.3% of their free energies' mean size).", "runs": "The runs below include those on rival forms, whose warnings needn't apply to the forms that are used."}, "results": [{"model": "with 12 outer waters", "equation": "[NbO(OH)₄(H₂O)]⁻ + H₄SiO₄ ⇌ [NbO(H₃SiO₄)(OH)₃(H₂O)]⁻ + H₂O", "known_error": "We found too few measured constants of this sort to check it. As a rough guide, this is the check of our binding constants. Against 553 binding constants that were measured, or follow from measured constants, ωB97M-V's values with 12 outer waters were 2.5 powers of ten off on average (50% of their mean size), with a mean error of +1.8.", "scatter": "Independent searches of one solute's outer waters scatter by about 6 kJ/mol, which here is a standard deviation of about 1.4 in the value.", "log₁₀ K of exchange": {"ωB97M-V": 1.8, "PBE0-D3(BJ)": 2.2, "r²SCAN-D4": 0.7, "CCSD(T)": 2.1}, "agreement": "The 4 methods agree in sign, and span 1.5, or 83% of ωB97M-V's value. They share the structures and the model of the water, whose errors aren't in that spread."}, {"model": "with no outer waters", "equation": "[NbO(OH)₄(H₂O)]⁻ + H₄SiO₄ ⇌ [NbO(H₃SiO₄)(OH)₃(H₂O)]⁻ + H₂O", "known_error": "We found too few measured constants of this sort to check it. As a rough guide, this is the check of our binding constants. Against 553 binding constants that were measured, or follow from measured constants, ωB97M-V's values with no outer waters were 9.3 powers of ten off on average (185% of their mean size), with a mean error of +9.3.", "log₁₀ K of exchange": {"ωB97M-V": 4.4, "PBE0-D3(BJ)": 4.6, "r²SCAN-D4": 4.4, "LC-ωPBE-D3(BJ)": 4.7, "CCSD(T)": 4.8}, "agreement": "The 5 methods agree in sign, and span 0.4, or 9% of ωB97M-V's value. They share the structures and the model of the water, whose errors aren't in that spread.", "in_another_continuum": {"ωB97M-V in C-PCM": 5.3}}], "free_energy's_parts_kJ_per_mol": {"ωB97M-V energy in a vacuum": -96.5, "ωB97M-V SMD solvation": 42.8, "B3LYP-D4 nuclear motion, with spin and symmetry": 28.6, "total with no outer waters": -25.1, "ωB97M-V change to the model with outer waters": 15.1, "total with 12 outer waters": -10.0}, "species": [{"species": "[NbO(OH)₄(H₂O)]⁻", "spin": "singlet", "coordination_number": 6, "shape": "distorted octahedral", "opposite_each_other": ["H₂O and O", "OH and OH", "OH and OH"], "bonds_to_the_centre": [{"donor": "O", "B3LYP-D4_lengths_Å": [1.757], "ωB97M-V_bond_orders": [1.69]}, {"donor": "OH", "B3LYP-D4_lengths_Å": [1.982, 1.998, 2.034, 2.035], "ωB97M-V_bond_orders": [0.77, 0.72, 0.63, 0.62]}, {"donor": "H₂O", "B3LYP-D4_lengths_Å": [2.583], "ωB97M-V_bond_orders": [0.13]}], "ωB97M-V_charges_e": {"Nb": 1.81, "OH, on average": -0.53, "O": -0.79, "H₂O": 0.08}, "most_positive_proton": {"on": "O", "ωB97M-V_charge_e": 0.42, "B3LYP-D4_bond_length_Å": 0.97}, "ωB97M-V_levels_eV": {"highest filled": -10.096, "lowest empty": 0.737}, "ωB97M-V_dipole_D": 12.19, "ωB97M-V_SMD_solvation_energy_kJ_per_mol": -361.4, "CCSD_T1_diagnostic": 0.0208, "B3LYP-D4_zero_point_energy_kJ_per_mol": 200.4, "symmetry_number": 4, "searched": {"relaxations by the learned potential": 528, "constitutions ranked by DFT": 22, "forms that DFT began to relax": 15}, "other_forms": [{"form": "[NbO(OH)₄]⁻", "spin": "singlet", "shape": "square pyramidal", "donors": {"OH": 4, "O": 1}, "free_energy_above_it_with_no_outer_waters_kJ_per_mol": {"ωB97M-V": -2.8, "PBE0-D3(BJ)": -9.1, "r²SCAN-D4": -3.4, "LC-ωPBE-D3(BJ)": -6.7}}, {"form": "[NbO₂(OH)₂]⁻", "spin": "singlet", "shape": "tetrahedral", "donors": {"OH": 2, "O": 2}, "free_energy_above_it_with_no_outer_waters_kJ_per_mol": {"ωB97M-V": 4.4, "PBE0-D3(BJ)": -7.9, "r²SCAN-D4": 5.9, "LC-ωPBE-D3(BJ)": -1.4}}], "forms_compared_with_outer_waters": {"about": "Each is from its own search, and as DFT left it. Their free energies are by ωB97M-V and the learned potential's vibrations, and are unsure by about 10 kJ/mol. ", "forms": [{"form": "[NbO(OH)₄(H₂O)]⁻", "spin": "singlet", "shape": "octahedral", "donors": {"OH": 4, "O": 1, "H₂O": 1}, "free_energy_kJ_per_mol": 0}, {"form": "[NbO(OH)₄]⁻", "spin": "singlet", "shape": "square pyramidal", "donors": {"OH": 4, "O": 1}, "free_energy_kJ_per_mol": 17}]}, "its_clusters_with_outer_waters": [{"hydrogen_bonds_given_to_the_outer_waters": 5, "hydrogen_bonds_taken_from_them": 8, "ωB97M-V_charge_on_them_e": -0.3, "B3LYP-D4_bonds_to_the_centre_Å": {"O": [1.755], "OH": [1.977, 2.021, 2.044, 2.047], "H₂O": [2.464]}, "ωB97M-V_chemical_potential_less_that_with_no_outer_waters_kJ_per_mol": -13.6}, {"hydrogen_bonds_given_to_the_outer_waters": 6, "hydrogen_bonds_taken_from_them": 8, "ωB97M-V_charge_on_them_e": -0.29, "B3LYP-D4_bonds_to_the_centre_Å": {"O": [1.791], "OH": [1.939, 2.004, 2.015, 2.067], "H₂O": [2.42]}, "ωB97M-V_chemical_potential_less_that_with_no_outer_waters_kJ_per_mol": -12.9}]}, {"species": "H₄SiO₄", "spin": "singlet", "the_ligands'_movable_protons_are_on": {"O": 4}, "most_positive_proton": {"on": "O", "ωB97M-V_charge_e": 0.428, "B3LYP-D4_bond_length_Å": 0.969}, "ωB97M-V_most_negative_donor's_charge_e": -0.92, "ωB97M-V_levels_eV": {"highest filled": -11.719, "lowest empty": 0.585}, "ωB97M-V_dipole_D": 0.04, "ωB97M-V_SMD_solvation_energy_kJ_per_mol": -61.8, "CCSD_T1_diagnostic": 0.011, "B3LYP-D4_zero_point_energy_kJ_per_mol": 146.7, "symmetry_number": 2, "searched": {"relaxations by the learned potential": 176, "constitutions ranked by DFT": 1, "forms that DFT began to relax": 5}, "its_clusters_with_outer_waters": [{"hydrogen_bonds_given_to_the_outer_waters": 4, "hydrogen_bonds_taken_from_them": 5, "ωB97M-V_charge_on_them_e": 0.13, "ωB97M-V_chemical_potential_less_that_with_no_outer_waters_kJ_per_mol": 3.9}, {"hydrogen_bonds_given_to_the_outer_waters": 4, "hydrogen_bonds_taken_from_them": 5, "ωB97M-V_charge_on_them_e": 0.13, "ωB97M-V_chemical_potential_less_that_with_no_outer_waters_kJ_per_mol": 3.7}, {"hydrogen_bonds_given_to_the_outer_waters": 4, "hydrogen_bonds_taken_from_them": 5, "ωB97M-V_charge_on_them_e": 0.12, "ωB97M-V_chemical_potential_less_that_with_no_outer_waters_kJ_per_mol": 6.5}]}, {"species": "[NbO(H₃SiO₄)(OH)₃(H₂O)]⁻", "spin": "singlet", "coordination_number": 6, "shape": "distorted octahedral", "opposite_each_other": ["H₂O and O", "O of H₃SiO₄ and OH", "OH and OH"], "bonds_to_the_centre": [{"donor": "O of H₃SiO₄", "B3LYP-D4_lengths_Å": [2.025], "ωB97M-V_bond_orders": [0.62]}, {"donor": "O", "B3LYP-D4_lengths_Å": [1.745], "ωB97M-V_bond_orders": [1.76]}, {"donor": "OH", "B3LYP-D4_lengths_Å": [1.984, 1.998, 2.065], "ωB97M-V_bond_orders": [0.76, 0.71, 0.56]}, {"donor": "H₂O", "B3LYP-D4_lengths_Å": [2.584], "ωB97M-V_bond_orders": [0.13]}], "ωB97M-V_charges_e": {"Nb": 1.81, "H₃SiO₄": -0.69, "OH, on average": -0.5, "O": -0.74, "H₂O": 0.12}, "the_ligands'_movable_protons_are_on": {"O": 3}, "most_positive_proton": {"on": "O", "ωB97M-V_charge_e": 0.425, "B3LYP-D4_bond_length_Å": 0.97}, "ωB97M-V_levels_eV": {"highest filled": -10.325, "lowest empty": 0.65}, "ωB97M-V_dipole_D": 10.96, "ωB97M-V_SMD_solvation_energy_kJ_per_mol": -349.6, "CCSD_T1_diagnostic": 0.0185, "B3LYP-D4_zero_point_energy_kJ_per_mol": 296.6, "symmetry_number": 1, "searched": {"relaxations by the learned potential": 440, "constitutions ranked by DFT": 51, "forms that DFT began to relax": 18}, "other_forms": [{"form": "[NbO(H₃SiO₄)(OH)₃]⁻", "spin": "singlet", "shape": "trigonal bipyramidal", "donors": {"O of H₃SiO₄": 1, "OH": 3, "O": 1}, "the_ligands'_movable_protons_are_on": {"O": 3}, "free_energy_above_it_with_no_outer_waters_kJ_per_mol": {"ωB97M-V": -5.4, "PBE0-D3(BJ)": -12.1, "r²SCAN-D4": -6.1, "LC-ωPBE-D3(BJ)": -10.0}}, {"form": "[NbO(H₂SiO₄)(OH)₂(H₂O)]⁻", "spin": "singlet", "shape": "octahedral", "donors": {"O of H₂SiO₄": 2, "OH": 2, "H₂O": 1, "O": 1}, "the_ligands'_movable_protons_are_on": {"O": 2}, "free_energy_above_it_with_no_outer_waters_kJ_per_mol": {"ωB97M-V": 12.2, "PBE0-D3(BJ)": 13.0, "r²SCAN-D4": 16.1, "LC-ωPBE-D3(BJ)": 10.2}}], "B3LYP-D4_harmonic_wavenumbers_cm⁻¹": "40 79 105 116 125 133 141 157 172 184 192 208 211 222 244 262 277 287 294 312 326 373 382 412 426 452 483 502 508 561 606 674 702 770 779 826 859 885 899 964 984 1196 1578 3134 3690 3754 3808 3815 3818 3820 3833", "B3LYP-D4_atoms_Å": "Nb 0.000 0.000 0.000; O -2.554 1.396 -2.402; Si -1.677 0.108 -2.928; O -0.377 -0.045 -1.989; O -1.200 0.321 -4.486; O -2.615 -1.253 -2.927; O -0.467 -0.008 1.943; O 0.470 -1.927 -0.025; O -1.253 1.637 -0.122; O 1.599 0.698 0.036; O -2.341 -1.093 -0.021; H -2.848 -1.521 -2.018; H -1.875 0.342 -5.180; H -0.203 -2.619 -0.102; H -1.645 1.911 0.719; H -3.013 -0.497 0.347; H 0.195 0.364 2.544; H -2.410 -1.904 0.507; H -2.212 1.665 -1.499", "forms_compared_with_outer_waters": {"about": "Each is from its own search, and as DFT left it. Their free energies are by ωB97M-V and the learned potential's vibrations, and are unsure by about 10 kJ/mol. ", "forms": [{"form": "[NbO(H₃SiO₄)(OH)₃(H₂O)]⁻", "spin": "singlet", "shape": "octahedral", "donors": {"O of H₃SiO₄": 1, "OH": 3, "O": 1, "H₂O": 1}, "the_ligands'_movable_protons_are_on": {"O": 3}, "free_energy_kJ_per_mol": 0}, {"form": "[NbO(H₃SiO₄)(OH)₃]⁻", "spin": "singlet", "shape": "square pyramidal", "donors": {"O of H₃SiO₄": 1, "OH": 3, "O": 1}, "the_ligands'_movable_protons_are_on": {"O": 3}, "free_energy_kJ_per_mol": 7}]}, "its_clusters_with_outer_waters": [{"hydrogen_bonds_given_to_the_outer_waters": 5, "hydrogen_bonds_taken_from_them": 7, "ωB97M-V_charge_on_them_e": -0.13, "B3LYP-D4_bonds_to_the_centre_Å": {"O of H₃SiO₄": [2.064], "O": [1.755], "OH": [1.974, 2.008, 2.018], "H₂O": [2.575]}, "ωB97M-V_chemical_potential_less_that_with_no_outer_waters_kJ_per_mol": -2.5}], "the_first_cluster's_B3LYP-D4_atoms_Å": "Nb 0.000 0.000 0.000; O -2.409 2.021 -2.099; Si -2.006 0.523 -2.663; O -0.628 0.036 -1.966; O -1.945 0.670 -4.282; O -3.196 -0.564 -2.282; O -0.057 -0.302 1.985; O 0.768 -1.800 -0.257; O -1.428 1.385 0.340; O 1.459 0.960 -0.169; O -2.141 -1.430 0.069; H -3.033 -0.978 -1.399; H -1.511 -0.047 -4.842; H 0.210 -2.607 -0.278; H -2.195 1.132 0.875; H -2.471 -1.370 0.997; H 0.755 -0.726 2.346; H -1.898 -2.372 -0.083; H -2.147 2.072 -1.144; O -2.406 2.830 -5.914; H -2.290 2.030 -5.347; H -3.338 2.814 -6.180; O 0.910 -1.645 -3.506; H 1.759 -1.800 -3.042; H 0.406 -1.028 -2.920; O 3.782 -0.371 0.558; H 3.027 0.213 0.315; H 3.770 -1.037 -0.159; O -0.741 -1.171 -5.720; H 0.001 -1.374 -5.113; H -1.330 -1.966 -5.657; O 3.019 -2.100 -1.630; H 2.189 -2.067 -1.074; H 3.304 -3.026 -1.609; O -1.987 4.370 -3.578; H -2.134 3.980 -4.466; H -2.104 3.596 -2.985; O -1.071 -3.854 -0.593; H -0.912 -3.998 -1.561; H -1.088 -4.729 -0.177; O -2.534 -0.934 2.730; H -1.567 -0.718 2.611; H -2.559 -1.696 3.327; O -2.337 -3.361 -5.301; H -1.772 -3.665 -4.555; H -3.134 -2.964 -4.874; O -0.523 -3.950 -3.252; H 0.041 -3.136 -3.354; H 0.051 -4.692 -3.495; O 2.434 -1.374 2.782; H 2.424 -2.342 2.733; H 2.963 -1.088 1.997; O -4.496 -2.105 -4.120; H -4.066 -1.558 -3.419; H -5.100 -2.697 -3.647"}], "run_times": ["a search by a learned potential (OrbMol-v2, with a cheap continuum), with single points by B3LYP-D4 in C-PCM water in PySCF, 3 runs (3 to 13 atoms): 18 to 125 s each on 8 vCPUs (AMD EPYC).", "relaxation of the likeliest forms by B3LYP-D4 in C-PCM water, in PySCF, 4 runs (13 to 19 atoms): 279 to 631 s each on 8 vCPUs (AMD EPYC, Intel Xeon).", "a search by a learned potential (OrbMol-v2, with a cheap continuum), with single points and forces by B3LYP-D4 in C-PCM water in PySCF (16 atoms): 188 s on 8 vCPUs (Intel Xeon).", "a search by a learned potential (OrbMol-v2, with a cheap continuum and a closed-shell stand-in for the centre), with single points by B3LYP-D4 in C-PCM water in PySCF (13 atoms): 72 s on 8 vCPUs (Intel Xeon).", "a search by a learned potential (OrbMol-v2, with a cheap continuum and a closed-shell stand-in for the centre), with single points and forces by B3LYP-D4 in C-PCM water in PySCF (16 atoms): 119 s on 8 vCPUs (Intel Xeon).", "relaxation of the likeliest forms by B3LYP-D4 in C-PCM water, in PySCF, 3 runs (3 to 9 atoms): 17 to 154 s each on 4 vCPUs (AMD EPYC).", "vibrations by B3LYP-D4 in C-PCM water, in PySCF, 4 runs (3 to 10 atoms): 5 to 218 s each on 4 vCPUs (AMD EPYC).", "def2-TZVPD single points in PySCF, in four functionals in SMD water, and in ωB97M-V also in C-PCM and a vacuum, 16 runs (3 to 19 atoms): 11 to 1,002 s each on 4 vCPUs (AMD EPYC, Intel Xeon).", "vibrations by B3LYP-D4 in C-PCM water, in PySCF, 4 runs (13 to 19 atoms): 199 to 405 s each on 16 vCPUs (AMD EPYC).", "a search for forms with more bound waters by a learned potential (OrbMol-v2, with a cheap continuum), with single points by B3LYP-D4 in C-PCM water in PySCF, 2 runs (16 to 22 atoms): 54 to 55 s each on 8 vCPUs (AMD EPYC, Intel Xeon).", "a search of outer waters by a learned potential (OrbMol-v2, with a cheap continuum), 9 runs (45 to 55 atoms): 449 to 1,354 s each on 32 vCPUs (AMD EPYC, Intel Xeon).", "relaxation with outer waters by B3LYP-D4 in C-PCM water, in PySCF, 15 runs (45 to 55 atoms): 342 to 2,194 s each on 16 vCPUs (AMD EPYC, Intel Xeon).", "a search of outer waters by a learned potential (OrbMol-v2, with a cheap continuum), with a closed-shell stand-in for the centre, 6 runs (46 to 55 atoms): 646 to 1,410 s each on 32 vCPUs (AMD EPYC, Intel Xeon).", "def2-TZVPD single points in PySCF, in three functionals in SMD water, 7 runs (45 to 49 atoms): 561 to 997 s each on 16 vCPUs (AMD EPYC, Intel Xeon).", "vibrations with outer waters by B3LYP-D4 in C-PCM water, in PySCF, 10 runs (45 to 55 atoms): 1,294 to 2,399 s each on 32 vCPUs (AMD EPYC, Intel Xeon).", "a search by a learned potential (OrbMol-v2, with a cheap continuum), with single points and forces by B3LYP-D4 in C-PCM water in PySCF (22 atoms): 459 s on 16 vCPUs (AMD EPYC).", "a search by a learned potential (OrbMol-v2, with a cheap continuum and a closed-shell stand-in for the centre), with single points and forces by B3LYP-D4 in C-PCM water in PySCF (22 atoms): 358 s on 16 vCPUs (AMD EPYC).", "def2-TZVPD single points in PySCF, in three functionals in SMD water, 2 runs (52 to 55 atoms): 655 to 1,060 s each on 32 vCPUs (AMD EPYC, Intel Xeon)."]}